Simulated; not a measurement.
{"formula": "PbTi3O7", "space_group": "P2_1/m", "property": "thermal expansion", "method": {"name": "the quasi-harmonic approximation to first order (Grüneisen's relation), by finite displacements in r²SCAN", "program": "The DFT code for the forces and stresses, with our own scripts for the phonons and their sums", "known_error": "In our test of r²SCAN on 31 insulators without moments, mostly simple and all bonded in three dimensions, the mean coefficient near 300 K was typically 9% from the measured one, and nine in ten were within 20%, while the seven whose axes were compared, all uniaxial, were typically 1 × 10⁻⁶/K off along an axis and 4 at worst, which a crystal that expands more may exceed."}, "notes": ["The phonons are frozen waves at 6 special wavevectors, in supercells of up to 88 atoms, with the crystal pulled and pushed by up to 0.8%.", "The modes and the stiffness are kept as at 0 K, so above 300 K a real crystal's coefficient usually rises further than these do.", "The full quasi-harmonic approximation, which lets the crystal soften as it swells, tends to overshoot in insulators. Here the full approximation takes each frequency as a straight line in the strain. In our test on seven cubic crystals, a fifth to a third of its rise over the first-order value came from that simplification.", "The listed modes are at the volume of 0 K, and their Grüneisen parameters are for pressure from all sides. A single mode's is less sure than a group's, above all at a low frequency.", "Left out are defects, melting and other changes of phase, and any anharmonicity beyond the modes' shift with strain.", "A mean coefficient is over the directions, and at one temperature unless a range is named. The bulk moduli are Reuss's bound. Those at 0 and 300 K are the static lattice's at those temperatures' volumes, so they have only the softening that comes from swelling. The modes are grouped by frequency, and their Grüneisen parameters are weighted by heat capacity. Those, the thermal pressures and any compliances are at the volume of 0 K with zero-point motion, and the mean coefficient is the thermal pressure over three times the modulus there.", "Wavevectors q are in the reciprocal axes of the conventional cell.", "The vibrations are calculated without spin–orbit coupling, which can shift them with such heavy atoms.", "The remaining notes are on the crystal's structure and ground state.", "The gap in r²SCAN is typically 20 to 30% too narrow, by our tests."], "values": {"mean_linear_expansion_at_300_K_1e-6_per_K": 9.1, "expansion_by_axis_at_300_K_1e-6_per_K": {"a": 6.7, "b": 9.5, "c": 11.9}, "principal_expansions_at_300_K_1e-6_per_K": [5.6, 9.5, 12.4], "mean_linear_expansion_by_temperature_1e-6_per_K": {"100 K": 4.7, "200 K": 7.7, "300 K": 9.1, "400 K": 9.9, "500 K": 10.3, "700 K": 10.7, "1000 K": 10.9, "1300 K": 11.0}, "mean_linear_expansion_from_300_to_1000_K_1e-6_per_K": 10.4, "fully_quasi_harmonic_expansion_at_300_K_1e-6_per_K": 9.7, "mean_gruneisen_parameter_at_300_K": 1.5, "mean_frequency_by_third_of_the_modes_cm-1": {"lowest": 146, "middle": 328, "highest": 582}, "gruneisen_parameter_by_third_of_the_modes": {"lowest": 2.0, "middle": 1.2, "highest": 1.1}, "part_of_mean_expansion_by_third_of_the_modes_1e-6_per_K": {"lowest": 5.1, "middle": 2.5, "highest": 1.5}, "thermal_pressure_at_300_K_MPa_per_K": 3.9, "zero_point_swelling_percent_of_volume": 0.7, "volume_at_300_K_Å3_per_atom": 12.32, "density_at_300_K_g_per_cm3": 5.67, "static_bulk_modulus_GPa": 147, "bulk_modulus_at_0_K_GPa": 143, "bulk_modulus_at_300_K_GPa": 140, "heat_capacity_at_constant_pressure_at_300_K_J_per_K_mol_atoms": 19.5, "specific_heat_at_300_K_J_per_g_K": 0.464, "calculated_wavevectors": [{"at": "q = (0, 0, 1/2)", "percent_of_zone": 12.5, "modes_as_cm-1_and_gruneisen_parameter": [[34, 4.9], [42, 2.2], [50, 3.9], [50, 1.8], [56, 2.3], [66, 2.2], [75, 2.1], [90, 2.4], [98, 2.0], [109, 3.1], [112, 1.4], [125, 4.0], [125, 2.4], [144, 5.6], [165, 3.5], [166, 1.1], [184, 1.85], [187, 2.71], [191, 0.89], [201, 3.43], [206, 2.03], [225, 1.45], [233, 1.45], [247, 1.12], [248, -0.03], [257, -0.32], [270, 0.0], [274, 0.08], [286, 0.7], [292, 1.19], [300, 0.83], [306, 1.06], [309, 1.84], [319, 1.91], [320, 0.64], [321, 0.95], [322, 1.29], [335, 1.33], [343, 1.43], [360, 1.38], [383, 0.78], [384, 2.62], [387, 1.81], [411, 2.88], [413, 0.95], [419, 2.74], [427, 1.38], [435, 0.66], [454, 0.54], [465, 0.93], [474, 0.77], [487, 0.69], [500, 0.76], [506, 0.68], [548, 1.27], [574, 1.28], [584, 0.72], [597, 1.04], [600, 1.14], [604, 1.31], [661, 0.8], [675, 0.76], [751, 0.97], [771, 0.88], [813, 0.95], [841, 1.06]]}, {"at": "q = (1/2, 0, 1/2)", "percent_of_zone": 12.5, "modes_as_cm-1_and_gruneisen_parameter": [[38, 6.3], [51, 4.0], [52, 2.7], [58, 3.5], [68, 1.5], [84, 1.1], [104, 1.2], [108, -0.2], [111, 4.4], [123, 2.0], [133, 2.2], [134, 2.2], [146, 5.6], [169, 2.4], [173, 0.75], [181, 2.74], [183, 0.13], [206, 1.02], [209, 1.35], [217, 1.35], [221, 0.55], [233, 0.33], [252, 1.76], [253, 0.63], [253, 2.12], [254, 0.9], [273, 1.28], [274, 2.43], [278, 1.2], [279, 1.27], [282, 0.86], [290, 1.48], [291, -0.1], [292, 1.07], [297, 1.0], [316, 0.85], [328, 1.06], [334, 1.55], [350, 1.31], [367, 1.04], [379, 2.7], [387, 1.15], [388, 1.29], [411, 0.9], [411, 2.85], [426, 2.58], [433, 0.82], [437, 0.82], [452, 0.57], [468, 0.96], [473, 0.96], [478, 0.69], [480, 0.69], [514, 0.86], [538, 1.25], [554, 1.26], [565, 0.92], [597, 1.03], [601, 1.33], [619, 0.77], [666, 1.07], [701, 0.99], [739, 0.93], [740, 0.69], [805, 0.92], [920, 0.98]]}, {"at": "q = (0, 1/4, 1/2)", "percent_of_zone": 25.0, "modes_as_cm-1_and_gruneisen_parameter": [[52, 2.5], [53, 2.6], [54, 2.4], [62, 2.4], [77, 3.3], [92, 1.7], [110, 2.1], [112, 3.7], [114, 1.5], [126, 2.2], [159, 3.8], [163, 1.9], [173, -0.03], [181, 2.78], [186, 2.1], [191, 1.63], [205, 0.35], [214, 2.07], [221, 1.73], [228, 0.71], [233, 0.4], [239, 0.04], [257, 1.37], [263, 1.17], [265, 0.92], [269, 1.36], [274, 2.34], [282, 1.09], [292, 1.57], [294, 1.94], [306, 2.05], [314, 1.01], [316, 1.37], [321, 1.27], [335, 1.04], [341, 0.32], [348, 0.83], [357, 1.19], [377, 1.38], [392, 0.79], [394, 0.57], [400, 0.84], [409, 0.68], [413, 1.22], [413, 1.44], [439, 1.01], [441, 0.69], [446, 1.08], [453, 1.1], [469, 0.96], [479, 0.67], [480, 0.71], [499, 1.39], [537, 1.53], [541, 1.46], [557, 1.28], [567, 1.31], [591, 1.18], [620, 0.96], [636, 0.89], [706, 1.06], [748, 0.97], [771, 0.98], [782, 1.06], [812, 0.99], [825, 1.05]]}, {"at": "q = (1/2, 1/4, −1/2)", "percent_of_zone": 25.0, "modes_as_cm-1_and_gruneisen_parameter": [[52, 2.8], [57, 2.7], [59, 2.5], [61, 2.4], [73, 3.0], [89, 1.7], [114, 4.0], [125, 2.7], [126, 2.3], [138, 3.9], [153, 2.0], [158, 0.9], [175, 1.24], [191, 1.2], [199, 0.13], [200, 0.76], [212, 0.57], [214, 2.93], [225, 1.37], [228, 2.23], [232, 1.8], [238, 0.39], [247, 1.11], [250, 0.18], [261, 1.06], [266, 2.06], [275, 1.85], [280, 1.33], [296, 1.33], [303, 1.01], [310, 1.03], [310, 0.87], [316, 1.6], [324, 1.29], [325, 1.33], [346, 1.14], [357, 0.89], [367, 0.64], [385, 0.96], [395, 1.34], [396, 1.12], [401, 0.58], [413, 0.52], [417, 0.87], [435, 1.36], [439, 0.72], [444, 0.95], [449, 0.83], [453, 0.89], [459, 0.97], [467, 1.12], [477, 0.94], [506, 1.38], [528, 1.26], [530, 1.53], [546, 1.23], [569, 1.32], [570, 1.48], [616, 0.97], [661, 1.0], [704, 0.95], [728, 1.04], [751, 0.97], [776, 1.11], [818, 0.97], [890, 1.02]]}, {"at": "q = (0, 1/2, 1/2)", "percent_of_zone": 12.5, "modes_as_cm-1_and_gruneisen_parameter": [[56, 1.9], [56, 1.9], [67, 2.4], [67, 2.4], [92, 3.3], [92, 3.3], [116, 2.6], [116, 2.6], [132, 2.9], [132, 2.9], [146, 2.8], [146, 2.8], [168, -0.3], [168, -0.3], [191, 1.65], [191, 1.65], [209, 1.59], [209, 1.59], [238, 0.39], [238, 0.39], [250, 0.69], [250, 0.69], [265, 1.08], [265, 1.08], [298, 1.36], [298, 1.36], [304, 2.33], [304, 2.33], [316, 1.05], [316, 1.05], [327, 1.29], [327, 1.29], [346, 1.21], [346, 1.21], [369, 1.09], [369, 1.09], [376, 1.04], [376, 1.04], [382, 1.13], [382, 1.13], [390, 0.78], [390, 0.78], [422, 0.91], [422, 0.91], [437, 0.91], [437, 0.91], [447, 1.15], [447, 1.15], [475, 0.68], [475, 0.68], [495, 0.78], [495, 0.78], [527, 1.46], [527, 1.46], [553, 1.51], [553, 1.51], [595, 1.19], [595, 1.19], [625, 0.95], [625, 0.95], [743, 1.01], [743, 1.01], [782, 1.07], [782, 1.07], [814, 1.0], [814, 1.0]]}, {"at": "q = (1/2, 1/2, 1/2)", "percent_of_zone": 12.5, "modes_as_cm-1_and_gruneisen_parameter": [[58, 2.7], [58, 2.7], [64, 2.1], [64, 2.1], [86, 2.3], [86, 2.3], [132, 4.7], [132, 4.7], [156, -0.3], [156, -0.3], [161, 1.9], [161, 1.9], [192, 0.47], [192, 0.47], [198, 2.38], [198, 2.38], [215, 1.04], [215, 1.04], [231, -0.06], [231, -0.06], [245, 1.59], [245, 1.59], [253, 1.52], [253, 1.52], [269, 1.33], [269, 1.33], [279, 1.34], [279, 1.34], [331, 1.28], [331, 1.28], [341, 1.23], [341, 1.23], [358, 1.22], [358, 1.22], [363, 1.2], [363, 1.2], [374, 0.95], [374, 0.95], [386, 0.98], [386, 0.98], [411, 1.1], [411, 1.1], [417, 1.0], [417, 1.0], [439, 1.12], [439, 1.12], [459, 0.52], [459, 0.52], [473, 0.95], [473, 0.95], [486, 0.69], [486, 0.69], [518, 1.45], [518, 1.45], [554, 1.46], [554, 1.46], [596, 1.08], [596, 1.08], [611, 1.25], [611, 1.25], [734, 1.0], [734, 1.0], [783, 1.1], [783, 1.1], [839, 1.01], [839, 1.01]]}]}, "measured": ["Measured: density 5790 kg/m³ (monoclinic)."], "structure": {"cell": {"a": 6.608, "b": 3.805, "c": 10.756, "beta": 98.2}, "sites": [["Pb", "2e", 0.0043, 0.25, 0.1503], ["Ti", "2e", 0.2537, 0.25, 0.6553], ["Ti", "2e", 0.5516, 0.25, 0.8986], ["Ti", "2e", 0.6942, 0.25, 0.5653], ["O", "2e", 0.2505, 0.25, 0.8237], ["O", "2e", 0.3556, 0.25, 0.4788], ["O", "2e", 0.4739, 0.25, 0.0732], ["O", "2e", 0.566, 0.25, 0.7143], ["O", "2e", 0.7444, 0.25, 0.383], ["O", "2e", 0.8324, 0.25, 0.9443], ["O", "2e", 0.9552, 0.25, 0.6291]], "relaxed_in": "r²SCAN", "starting_structure": "a calculated one from the Materials Project"}, "ground_state": {"method": "r²SCAN", "program": "dft", "energy_above_hull_meV_per_atom": 0, "magnetic_order": "none"}, "notes_on_the_results": {"notes": ["As a check, a set that samples the zone more coarsely (2 special wavevectors, in supercells of up to 44 atoms) gives a mean coefficient of 9.6 × 10⁻⁶/K and a mean Grüneisen parameter of 1.57, both at 300 K. In one direction the two sets' coefficients differ by up to 1.3 × 10⁻⁶/K. Both sets were chosen by the learned potential PET-OMat, which gives 10.6 × 10⁻⁶/K for the mean coefficient at 300 K, on a structure that the potential relaxed and DFT didn't.", "In the coarser set of wavevectors, the Grüneisen parameters of the groups of modes differ by up to 0.22, and their mean frequencies by up to 6%.", "Modes with a negative Grüneisen parameter cancel under 1% of what the rest adds to the mean coefficient. In the coarser set that share is 1%.", "In so low a symmetry the expansion's principal directions needn't be the cell's axes. That of the lowest coefficient lies at 25° to a, 90° to b and 74° to c, and that of the highest at 65° to a, 90° to b and 16° to c. At the rate that holds at 300 K, β changes by +0.25° for each 1000 K.", "In DFT the crystal has no imaginary mode at the wavevectors that were calculated for these numbers, near the volume that zero-point motion gives it. It is stable throughout the zone in the learned potential PET-OMat, on a structure that the potential relaxed and DFT didn't. But in the learned potentials PET-OMAD and PET-MAD, which relax the structure in place of DFT, the crystal has imaginary modes of 28i and 40i cm⁻¹ at rest or under a slight strain. None of the distortions that DFT tried, which a separate search in learned potentials chose and which were frozen in with nothing relaxed, lowers its energy by as much as 0.3 meV per atom. If it has a very soft mode after all, so few wavevectors miss what that adds.", "A separate calculation of its harmonic spectrum, by frozen waves, found no imaginary mode at its own wavevectors."]}, "run_times": {"this_property": ["The learned potential PET-OMAD, relaxation, and quasi-harmonic phonons in supercells (22-atom unit cell): 3.0 min on 16 vCPUs (AMD EPYC).", "The learned potential PET-MAD, relaxation, and quasi-harmonic phonons in supercells (22-atom unit cell): 3.9 min on 16 vCPUs (AMD EPYC).", "The learned potential PET-OMat, relaxation, and quasi-harmonic phonons in supercells (22-atom unit cell): 3.5 min on 16 vCPUs (AMD EPYC).", "The learned potential PET-MAD, search for soft phonons and shears in small supercells, with nothing relaxed (22-atom unit cell, 8 irreducible q-points): 82 s on 4 vCPUs (AMD EPYC).", "The learned potential PET-OMat, search for soft phonons and shears in small supercells, with nothing relaxed (22-atom unit cell, 8 irreducible q-points): 66 s on 4 vCPUs (AMD EPYC).", "r²SCAN single point, 3 runs (22 atoms, 150 k-points): 32 to 69 s each on 4 vCPUs, summing to 2.5 min.", "r²SCAN single point, 2 runs (22 atoms, 150 k-points): 12 to 16 s each on 16 vCPUs.", "r²SCAN single point, 76 runs (22 atoms, 80 k-points): 24 to 36 s each on 4 vCPUs (Intel Xeon), summing to 36 min.", "r²SCAN single point, 896 runs: from 18 s (44 atoms, 48 k-points) to 3.8 min (88 atoms, 24 k-points) on 16 vCPUs, summing to 15 h.", "Together these used 250 vCPU-hours."]}}